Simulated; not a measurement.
{"formula": "C16H10Cl4O6Zn", "space_group": "P-1", "property": "Bader charges", "method": {"name": "r²SCAN+rVV10, with Bader's analysis of the density", "program": "our DFT code", "known_error": "In our tests on over 100 crystals, our DFT code's and VASP's mean charges of an element differed by 0.01 e in the median, and by about 0.3 e at most, in perchlorates, where our DFT code's match a calculation with all the electrons."}, "notes": ["Sites are numbered by element in the order of the structure's list, and are given only where an element's atoms differ by 0.05 e or more.", "A Bader charge is not an oxidation state: in a salt it's usually smaller, and in an alloy it also counts how the atoms share the space.", "Our own script averages the atoms' charges, and gives any maximum of the density on a bond between two like atoms of a non-metal or metalloid to those atoms.", "The remaining notes are on the crystal's structure and ground state.", "The gap in r²SCAN+rVV10 is typically 20 to 30% too narrow, by our tests."], "values": {"mean_charges_e": {"Zn": 1.4, "H": 0.09, "C": 0.37, "O": -1.23, "Cl": -0.23}, "charges_of_unlike_sites_e": {"H1": 0.09, "H2": 0.13, "H3": 0.07, "H4": 0.08, "H5": 0.13, "H6": 0.06, "H7": 0.09, "H8": 0.1, "H9": 0.08, "H10": 0.09, "C1": 0.08, "C2": 0.03, "C3": 0.07, "C4": 1.73, "C5": 0.56, "C6": 0.06, "C7": -0.01, "C8": 0.08, "C9": 0.47, "C10": 0.55, "C11": 1.71, "C12": 0.06, "C13": 0.01, "C14": 0.51, "C15": 0.06, "C16": -0.01, "O1": -1.25, "O2": -1.26, "O3": -1.16, "O4": -1.27, "O5": -1.16, "O6": -1.28}, "mean_basin_volumes_Å3": {"Zn": 11.3, "H": 6.2, "C": 9.2, "O": 15.4, "Cl": 29.1}}, "structure": {"cell": {"a": 4.666, "b": 10.249, "c": 18.537, "alpha": 80.19, "beta": 90.49, "gamma": 83.2}, "sites": [["Zn", "2i", 0.1704, 0.0373, 0.4127], ["H", "2i", 0.1682, 0.6113, 0.9017], ["H", "2i", 0.1877, 0.6021, 0.4598], ["H", "2i", 0.2365, 0.3355, 0.2662], ["H", "2i", 0.3412, 0.063, 0.0252], ["H", "2i", 0.3099, 0.3247, 0.8016], ["H", "2i", 0.39, 0.7678, 0.8109], ["H", "2i", 0.3754, 0.0814, 0.2372], ["H", "2i", 0.425, 0.9129, 0.2777], ["H", "2i", 0.4993, 0.6251, 0.5091], ["H", "2i", 0.4541, 0.3063, 0.3895], ["C", "2i", 0.0532, 0.0107, 0.112], ["C", "2i", 0.1039, 0.7172, 0.8974], ["C", "2i", 0.1007, 0.2354, 0.0567], ["C", "2i", 0.1392, 0.7733, 0.5099], ["C", "2i", 0.1555, 0.9438, 0.8411], ["C", "2i", 0.1811, 0.0994, 0.0611], ["C", "2i", 0.2299, 0.8069, 0.8461], ["C", "2i", 0.2426, 0.4218, 0.6897], ["C", "2i", 0.2638, 0.6295, 0.5104], ["C", "2i", 0.3016, 0.5265, 0.635], ["C", "2i", 0.3, 0.97, 0.6756], ["C", "2i", 0.3593, 0.4063, 0.7601], ["C", "2i", 0.3881, 0.4017, 0.2784], ["C", "2i", 0.4596, 0.0014, 0.7411], ["C", "2i", 0.4562, 0.5042, 0.2248], ["C", "2i", 0.489, 0.6138, 0.6517], ["O", "2i", 0.0304, 0.9717, 0.6787], ["O", "2i", 0.0623, 0.2019, 0.4479], ["O", "2i", 0.1734, 0.5353, 0.5678], ["O", "2i", 0.2517, 0.8564, 0.4645], ["O", "2i", 0.2729, 0.0394, 0.795], ["O", "2i", 0.435, 0.9455, 0.6197], ["Cl", "2i", 0.0276, 0.3059, 0.669], ["Cl", "2i", 0.1517, 0.8416, 0.1178], ["Cl", "2i", 0.2622, 0.3445, 0.9925], ["Cl", "2i", 0.3036, 0.5222, 0.1378]], "relaxed_in": "r²SCAN+rVV10", "starting_structure": "a measured one from the Crystallography Open Database"}, "ground_state": {"method": "r²SCAN+rVV10", "program": "our DFT code", "energy_above_hull_meV_per_atom": 284, "magnetic_order": "none"}, "notes_on_the_results": {"notes": ["The remaining notes are on the crystal's structure and ground state.", "Its volume ends 5% smaller than in the measured structure from which it began. The calculation leaves out thermal and zero-point expansion."]}, "run_times": {"this_property": ["Our DFT code, r²SCAN+rVV10 single point with Bader charges (74 atoms, 48 k-points): 61 s on 16 vCPUs (AMD EPYC)."]}}